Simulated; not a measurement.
{"formula": "Y2NiC4", "space_group": "Ibam", "property": "optical response and colour of a metal", "method": {"name": "r²SCAN", "program": "dft", "known_error": "In our tests on 21 metals, its reflectance near 633 nm missed the measured one by 4 percentage points in the median, but by 19 to 28 in copper, TiN and AuAl₂, and in an earlier test by 38 in VN."}, "notes": ["The spectrum is that of independent particles, without local fields or spin–orbit coupling. The free electrons' damping isn't calculated, but taken as 0.1 eV. The transitions between bands are smeared by 0.1 eV, and their lifetimes, which would smooth peaks and dips, are left out.", "A reflectance is a flat surface's at normal incidence, and the colour is that of its mirror reflection in daylight. They and ε are means over polarisations. The film is free-standing and has that mean ε, and the sunlight is AM1.5G. The sphere is far smaller than the wavelength, and a value for a range is a mean over photon energy.", "The lowest plasmon is taken as the first energy at which ε₁ rises through zero with an ε₂ under 2, or under 5 if that zero is sharp. The strongest peak of energy loss can lie far higher. Over 8 eV ε₁ often grazes zero, so the plasmon can be many eV wide, and another zero could have counted. Its energy hasn't been tested against measurement."], "values": {"unscreened_plasma_energy_of_free_electrons_eV": 2.67, "least_unscreened_plasma_energy_over_polarisations_eV": 1.94, "polarisation_of_plasmon_and_onset": "along a", "lowest_plasmon_eV": 14.49, "interband_onset_eV": null, "reflectance_percent": {"450 nm": 40, "550 nm": 41, "633 nm": 42, "650 nm": 42}, "permittivity_at_633_nm": {"ε1": 2.2, "ε2": 12}, "interband_ε2": {"0.5 eV": 29, "0.75 eV": 23, "1 eV": 21, "1.25 eV": 17, "1.5 eV": 16, "2 eV": 12, "3 eV": 9.2, "5 eV": 4.6}, "colour_CIELAB": {"L*": 70, "a*": 0, "b*": 1, "C*": 1}, "sunlight_absorbed_by_an_opaque_piece_percent": 55, "daylight_through_a_10_nm_film_percent": 36, "width_of_hyperbolic_range_eV": 0.0, "absorption_of_a_small_sphere_in_water_um2_per_um3": {"400 to 700 nm": 19, "700 to 1350 nm": 7.7}, "mean_interband_ε2_from_800_to_2500_nm": 20}, "structure": {"cell": {"a": 7.403, "b": 9.715, "c": 5.053}, "sites": [["Y", "8j", 0.166, 0.3571, 0], ["Ni", "4a", 0, 0, 0.25], ["C", "8j", 0.1558, 0.6264, 0], ["C", "8j", 0.1722, 0.0845, 0]], "relaxed_in": "r²SCAN", "starting_structure": "a calculated one from the Open Quantum Materials Database"}, "ground_state": {"method": "r²SCAN", "program": "dft", "energy_above_hull_meV_per_atom": 53, "magnetic_order": "none"}, "notes_on_the_results": {"notes": ["The free electrons' plasma energy is 2.67 eV (3.0 along a, 2.9 along b and 1.9 along c). The plasmon is given for light polarised along a, where the crystal conducts best. That polarisation's ε₁ first rises through zero at 0.61 eV, but with an ε₂ of 38 that is too damped to count as a plasmon. The lowest zero that is sharp, or has little loss, is the plasmon at 14.49 eV.", "For light polarised along a, the ε₂ of the transitions between bands is already over 1 at 0.3 eV, the lowest energy that is looked at, so no onset is given. A clear window, in which it stays under 1 just above the plasmon, is looked for only where the plasmon lies under 5 eV.", "At 633 nm, by axis, ε is −0.65 + 19i along a, 1.9 + 7.4i along b and 5.2 + 11i along c. Depending on the polarisation, it reflects 53% along a, 33% along b and 39% along c, a contrast of 21 points by the unrounded values.", "The absorption of a small sphere of it in water has no strong, clear peak between 0.5 and 5 eV, but rises to 54 μm² per μm³ by 5 eV. The sphere's plasmon needs ε₁ near −3.5 and a small ε₂.", "From 1.78 eV to 5.17 eV, ε₁ is negative for one polarisation and positive for another, and that is the widest of several such stretches. But to count as hyperbolic it has to be larger in size than ε₂ in both, and no such range is 0.05 eV wide. Within that stretch it comes nearest at 3.88 eV, where ε is −3.3 + 6.7i along a, 2.3 + 3.6i along b and 1.6 + 4.4i along c."]}, "run_times": {"this_property": ["r²SCAN single point with independent-particle optics (14 atoms, 360 k-points, 145 bands, k·p interpolation between the k-points): 2.3 min on 4 vCPUs (AMD EPYC)."]}}